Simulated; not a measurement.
{"formula": "Zn2NF", "space_group": "Pna2_1", "property": "large polarons", "method": {"name": "r²SCAN, by Fröhlich's model and Feynman's solution of it, from the band masses, the Born charges and the vibrations at Γ", "program": "dft", "known_error": "In our tests on six simple semiconductors and halides, the electrons' coupling lay within 20% of the value that follows from measurements in five (listed by Devreese, arXiv:cond-mat/0004497) and was half of it in CuCl (whose measured phonon we took from memory), and holes, edges of d or f bands and compounds of Pb, Bi or Po weren't tested."}, "notes": ["Masses are in electron masses, at the polar phonons' energy from each band edge, and α is the Fröhlich coupling. The model leaves out short-range forces, which can trap a carrier whatever its α.", "The remaining notes are on the crystal's structure and ground state.", "The gap in r²SCAN is typically 20 to 30% too narrow, by our tests."], "caution": "The crystal's structure or ground state is in some doubt; see the notes after the results.", "structure": {"cell": {"a": 5.866, "b": 7.356, "c": 6.004}, "sites": [["Zn", "4a", 0.0285, 0.0037, 0], ["Zn", "4a", 0.0877, 0.6522, 0.2461], ["N", "4a", 0.0846, 0.1242, 0.7369], ["F", "4a", 0.0782, 0.5373, 0.5702]], "relaxed_in": "r²SCAN", "starting_structure": "a guess, made by putting other elements into another crystal's structure, and relaxing or resizing it with learned potentials"}, "values": {"electron_frohlich_coupling": 2.0, "electron_polaron_binding_meV": 75, "electron_polaron_mass_m_e": 0.55, "hole_frohlich_coupling": 8.17, "hole_polaron_binding_meV": null, "hole_polaron_mass_m_e": null, "mean_longitudinal_polar_phonon_meV": 36}, "ground_state": {"method": "r²SCAN", "program": "dft", "energy_above_hull_meV_per_atom": 8, "magnetic_order": "none"}, "notes_on_the_results": {"notes": ["ε∞ is 3.38 and ε₀ is 7.71, and 1/ε∞ − 1/ε₀, as a mean over directions, is 0.161. The longitudinal polar modes that screen most lie between 15 and 89 meV. One mean stands for them only roughly.", "Electrons, at Γ: the conductivity mass is 0.38, and α uses ⟨√m⟩² = 0.37. Summed over the polar modes, α is 2.00, and with a mean phonon of 36 meV the length √(ħ/2mω) is 16.8 Å. The polaron is bound by 74.7 meV, and its mass is 0.55.", "Holes, at Γ: the conductivity mass is 4.6, and α uses ⟨√m⟩² = 6.7. Summed over the polar modes, α is 8.17, and with a mean phonon of 37 meV the length √(ħ/2mω) is 3.9 Å. The polaron is bound by 368 meV, and its mass is 230. With the band's anisotropy, the coupling adds to the polaron's mass, to first order, as α = 10.53 would in a round band. By direction and band, the masses run from about 2.5 to 13 or more, so one mass stands for them only roughly. The polaron's binding and mass count as no value, since so strongly coupled a carrier may well trap itself and hop, which a large polaron's model doesn't describe.", "Each band within 0.12 eV of an edge is calculated out to 0.4 Å⁻¹ from it, and interpolated smoothly between the calculated directions. The conductivity mass is from the carriers' mean squared speed in those bands, by Boltzmann's weights. Their kT is set to two fifths of the phonons' energy, so that a parabolic band's current would be carried at that energy.", "For the coupling and the range of masses, a band is taken as a parabola in each direction, which understates α and the polaron's mass where it flattens further out. Where it doesn't reach the phonons' energy, the parabola is fitted where it comes nearest to that, and is rough. In the coupling, a split-off band counts by its Boltzmann factor at 300 K, or is left out if it's over 0.04 eV away and flat in some direction. A polaron's mass is the conductivity mass times the factor that Feynman's whole solution gives for the ellipsoid that best fits its band.", "The remaining notes are on the crystal's structure and ground state.", "The crystal lies 8 meV per atom above another structure of this formula, one from our own calculations in space group Pbam."]}, "run_times": {"this_property": ["r²SCAN DFPT Γ-point phonons, permittivity and Born charges with their ground state (16 atoms, 72 k-points, further k-points of its own for the field's response): 60 s on 16 vCPUs (AMD EPYC).", "r²SCAN single point with band energies (16 atoms, 36 k-points, bands at 56 k-points): 9 s on 16 vCPUs (AMD EPYC).", "Together these used 18 vCPU-minutes."]}}